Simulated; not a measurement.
{"material": "amorphous SiO₂/largely crystalline HfO₂ with an oxide layer of 75% Tc and 25% Te", "family": "dipole layers between amorphous silica and largely crystalline hafnia", "design": {"dopant": "Te", "codopant": "Tc", "share": 75}, "added_cations_1e14_per_cm2": {"Tc": 5.44, "Te": 1.81}, "method": "Learned potentials made this structure. NEP89 quenched the two films, and PET-MAD relaxed them, and then, with every mass set to 25 u, melted the middle of the stack at 5000 K, held it at 3200 K for 4.5 ps, cooled it to 1400 K in 9 ps and then to 100 K, and relaxed it. r²SCAN at 500 eV (PAW, Γ point, dipole correction) then relaxed it for up to 12 steps, towards 0.12 eV/Å. Atoms tagged 0 stayed where the potentials put them, and those tagged 2 moved as one body. The undoped stacks' and crystalline oxides' values were calculated beforehand in the DFT code, with the same PAW files. A threshold shift is the vacuum step of a blank, which is the same stack with a layer of HfO₂, less this stack's. In trials with Tc alone, no chain of bonds joined the silica to the hafnia in 8 of 11 cells. The shift of such a cell is that of two separate faces with the oxide between them, and not of a bonded gate stack.", "check_against_measurements": "This method missed its check: for six elements, differences between mean shifts were 0.32 V off, where 0.25 was allowed and predicting no change gives 0.44. That supports a large change's direction, and not its size. The other quantities are unchecked. No measured shift was compared for Tc. No measured shift was compared for Te.", "limits": "There is no silicon channel, gate metal or fixed charge, and the layer was put at the interface by hand. The potentials have no explicit long-range electrostatics. PET-MAD's energies favour large dipoles more than r²SCAN's do, so it probably exaggerates differences between layers. The slab's free faces can set its gap. The melt's height is fixed by an assumed volume for each oxide, which the added thickness mostly repeats.", "note": "This is one small glass. Its step scatters from glass to glass by 0.6 to 1.2 V, depending on the layer, so only the mean of many is a prediction. A state's shares are as the DFT code divides it among the atoms, and another division would give other shares.", "zero_of_the_shifts": "The blank only adds HfO₂ to HfO₂, which should shift nothing, yet its vacuum step lies 0.26 ± 0.05 V from that of the stack with no layer, for an unknown cause. So the zero of these shifts is unsure by about that much, and those from the blank were mostly more negative than the measured ones.", "r2SCAN": {"vacuum_step_hafnia_less_silica_eV": -0.904, "slab_gap_eV": 0.954, "highest_filled_state_shares": {"Si": 0.06, "O": 0.91, "Hf": 0.0, "Tc": 0.01, "Te": 0.02}, "lowest_empty_state_shares": {"Si": 0.01, "O": 0.49, "Hf": 0.0, "Tc": 0.5, "Te": 0.0}, "threshold_shift_V": -1.238, "largest_force_left_eV_per_angstrom": 0.064, "dopants": {"Tc": {"effective_coordination_number": 3.92, "oxygen_bond_angstrom": 1.727, "share_of_its_oxygens_on_Si": 0.19, "share_of_its_oxygens_on_Hf": 0.27}, "Te": {"effective_coordination_number": 2.98, "oxygen_bond_angstrom": 1.898, "share_of_its_oxygens_on_Si": 0.17, "share_of_its_oxygens_on_Hf": 0.83}}, "Si_O_Si_bridges": 44, "oxygens_on_one_Si": 7, "O_O_bonds": 0}, "structure_from_the_learned_potentials": {"cell_angstrom": [10.5, 10.5, 32.0], "elements": "Si Si O O O Si O Si Si O O Si O O Si O O O O O O Si O O Si Si Si Si O O O Si O O O O Si O Si O O O O O Si O O O Si O O Si O Si O O Si O O O Si O Si O O O O O Si O Si O Hf O Hf O O O O O O O O O Hf Hf Hf Hf O O O O O O O Hf Hf Hf O O O O O Hf Hf O O O O Hf O Hf O O O Hf O Hf Hf O Hf O O Hf O O O O Hf Hf Hf O Hf O O O O O Hf O Hf O O O O O O O O O O Tc O O O Tc O O O Te O O O Tc O O Te Tc O Tc O O O O Tc O O", "tags": "110100111011100001001011010000100110001000000011011111000101111100111011111111111121212121222112112221222221222212122122121212212121112121111222111111111111111111111111111111111", "positions_angstrom": [[10.077, 4.47, 12.544], [5.741, 7.546, 9.604], [6.332, 1.3, 5.285], [3.734, 4.007, 11.583], [5.314, 8.679, 8.493], [4.929, 1.329, 6.139], [4.73, 1.656, 11.712], [7.742, 3.474, 10.544], [2.18, 9.008, 12.942], [9.841, 3.925, 7.012], [8.884, 3.986, 11.551], [10.451, 8.633, 14.902], [10.336, 1.403, 11.137], [1.359, 10.039, 5.532], [8.41, 9.022, 7.48], [3.289, 8.158, 5.712], [5.456, 6.79, 6.509], [7.809, 1.848, 10.508], [3.045, 9.826, 7.725], [9.927, 9.384, 7.05], [4.518, 6.617, 10.107], [8.284, 3.799, 7.474], [2.374, 1.715, 10.48], [1.309, 9.288, 14.313], [10.483, 0.13, 6.177], [10.28, 7.469, 12.166], [7.74, 1.018, 6.06], [6.879, 6.454, 7.203], [4.402, 2.863, 6.219], [0.426, 1.409, 7.047], [8.444, 10.044, 11.535], [3.821, 6.833, 6.491], [3.861, 0.31, 5.449], [7.306, 10.064, 14.085], [8.47, 1.614, 13.038], [8.003, 7.577, 6.874], [0.567, 2.962, 7.439], [3.082, 6.84, 7.97], [0.937, 2.407, 10.523], [7.867, 2.301, 7.046], [8.279, 9.181, 9.072], [9.19, 0.723, 5.306], [6.716, 6.516, 8.822], [3.444, 5.372, 5.865], [4.472, 10.071, 8.498], [1.948, 3.514, 6.864], [3.549, 4.735, 14.804], [4.158, 10.349, 10.039], [2.856, 9.693, 6.095], [0.058, 5.907, 11.974], [6.263, 3.845, 11.07], [3.456, 5.819, 9.162], [6.554, 8.254, 10.809], [8.793, 1.096, 11.521], [8.104, 3.951, 9.066], [0.556, 2.949, 9.057], [3.469, 4.04, 6.814], [2.419, 5.813, 12.885], [7.447, 10.14, 6.842], [9.751, 7.821, 13.676], [5.074, 3.218, 11.968], [2.766, 10.384, 12.309], [2.368, 4.851, 11.64], [1.056, 3.693, 11.652], [3.98, 4.497, 8.32], [5.157, 0.792, 7.673], [2.222, 5.464, 10.139], [10.036, 4.253, 14.056], [3.491, 0.762, 11.181], [7.414, 4.981, 6.778], [8.081, 8.778, 10.612], [9.124, 7.663, 11.06], [7.82, 7.086, 22.456], [1.926, 0.082, 22.841], [7.668, 0.054, 22.587], [9.1, 5.284, 22.772], [0.352, 4.61, 20.77], [5.845, 10.122, 19.59], [5.917, 7.592, 23.164], [3.885, 8.599, 18.504], [9.49, 8.032, 23.15], [1.283, 3.528, 16.307], [2.418, 9.529, 26.706], [1.22, 10.211, 18.274], [2.416, 2.845, 25.18], [4.148, 3.415, 22.26], [5.916, 8.094, 25.186], [10.411, 6.531, 19.99], [4.166, 6.69, 24.7], [5.848, 10.415, 23.317], [9.418, 9.525, 26.711], [7.666, 9.212, 24.893], [2.416, 1.469, 26.653], [2.317, 9.596, 20.59], [10.422, 8.497, 20.424], [4.168, 0.18, 26.278], [6.623, 5.691, 19.883], [0.643, 1.542, 22.525], [2.417, 6.719, 26.656], [0.667, 9.212, 24.89], [0.67, 6.691, 24.699], [0.959, 6.768, 21.852], [0.666, 3.962, 24.888], [5.917, 2.846, 25.181], [7.668, 0.178, 26.279], [2.414, 4.277, 26.707], [7.665, 6.692, 24.7], [2.705, 8.24, 23.056], [4.166, 1.441, 24.697], [7.667, 5.429, 26.279], [0.669, 1.44, 24.695], [9.417, 2.845, 25.18], [9.712, 5.637, 18.077], [5.918, 4.274, 26.71], [4.154, 1.393, 21.632], [4.166, 5.429, 26.281], [7.668, 1.441, 24.696], [3.987, 10.231, 22.801], [0.668, 5.428, 26.278], [9.417, 6.716, 26.653], [0.623, 8.808, 22.202], [4.167, 3.963, 24.892], [2.128, 3.01, 22.98], [9.417, 8.095, 25.184], [7.189, 1.604, 21.362], [4.17, 9.215, 24.889], [9.417, 1.465, 26.649], [9.531, 2.796, 23.0], [2.418, 8.095, 25.183], [5.581, 1.672, 20.049], [0.668, 0.18, 26.276], [1.08, 1.532, 20.432], [4.173, 6.981, 22.433], [7.519, 8.92, 21.622], [5.916, 9.523, 26.715], [5.069, 3.581, 20.467], [9.418, 4.275, 26.708], [3.609, 1.089, 18.993], [7.77, 3.7, 22.244], [8.341, 6.592, 20.426], [0.613, 4.997, 22.613], [5.918, 1.463, 26.648], [7.668, 3.963, 24.89], [5.914, 6.714, 26.656], [5.949, 3.159, 23.117], [2.937, 7.113, 15.748], [5.453, 3.314, 13.556], [4.394, 2.815, 16.372], [4.905, 0.822, 14.686], [10.326, 1.522, 14.627], [3.392, 8.039, 13.269], [2.084, 0.392, 19.513], [6.796, 4.809, 18.056], [3.301, 5.215, 22.325], [1.417, 6.799, 18.568], [8.441, 0.661, 14.624], [4.907, 6.719, 20.457], [6.627, 5.381, 21.935], [9.455, 9.833, 15.428], [0.714, 6.08, 16.98], [6.423, 7.572, 18.788], [5.292, 6.605, 14.302], [6.774, 2.078, 18.486], [0.735, 1.933, 16.111], [7.702, 1.604, 15.786], [4.506, 8.88, 21.329], [8.053, 3.436, 18.286], [4.311, 2.387, 14.75], [2.738, 2.304, 14.121], [3.631, 6.388, 14.36], [9.798, 0.057, 22.452], [0.074, 7.757, 16.251], [1.088, 8.381, 11.879], [10.158, 1.643, 17.401], [5.159, 8.504, 19.564], [7.971, 3.915, 20.185], [2.056, 0.908, 16.291]]}, "structure_after_r2SCAN": {"cell_angstrom": [10.5, 10.5, 32.0], "elements": "Si Si O O O Si O Si Si O O Si O O Si O O O O O O Si O O Si Si Si Si O O O Si O O O O Si O Si O O O O O Si O O O Si O O Si O Si O O Si O O O Si O Si O O O O O Si O Si O Hf O Hf O O O O O O O O O Hf Hf Hf Hf O O O O O O O Hf Hf Hf O O O O O Hf Hf O O O O Hf O Hf O O O Hf O Hf Hf O Hf O O Hf O O O O Hf Hf Hf O Hf O O O O O Hf O Hf O O O O O O O O O O Tc O O O Tc O O O Te O O O Tc O O Te Tc O Tc O O O O Tc O O", "tags": "110100111011100001001011010000100110001000000011011111000101111100111011111111111121212121222112112221222221222212122122121212212121112121111222111111111111111111111111111111111", "positions_angstrom": [[10.146, 4.382, 12.535], [5.745, 7.55, 9.606], [6.332, 1.3, 5.285], [3.811, 4.008, 11.61], [5.314, 8.679, 8.493], [4.929, 1.329, 6.139], [4.725, 1.608, 11.772], [7.803, 3.393, 10.533], [2.192, 8.932, 12.856], [9.841, 3.925, 7.012], [8.946, 3.876, 11.554], [10.491, 8.414, 14.843], [10.455, 1.304, 11.055], [1.359, 10.039, 5.532], [8.41, 9.022, 7.48], [3.289, 8.158, 5.712], [5.456, 6.79, 6.509], [7.915, 1.766, 10.489], [3.045, 9.826, 7.725], [9.927, 9.384, 7.05], [4.523, 6.619, 10.105], [8.284, 3.799, 7.474], [2.463, 1.736, 10.415], [1.331, 9.109, 14.25], [10.483, 0.13, 6.177], [10.296, 7.38, 12.079], [7.74, 1.018, 6.06], [6.879, 6.454, 7.203], [4.402, 2.863, 6.219], [0.426, 1.409, 7.047], [8.538, 9.96, 11.533], [3.821, 6.833, 6.491], [3.861, 0.31, 5.449], [7.339, 10.096, 14.06], [8.743, 1.506, 13.023], [8.003, 7.577, 6.874], [0.567, 2.962, 7.439], [3.082, 6.84, 7.97], [1.008, 2.382, 10.49], [7.867, 2.301, 7.046], [8.279, 9.181, 9.072], [9.19, 0.723, 5.306], [6.716, 6.516, 8.822], [3.444, 5.372, 5.865], [4.472, 10.071, 8.498], [1.948, 3.514, 6.864], [3.804, 4.798, 14.721], [4.182, 10.329, 10.044], [2.856, 9.693, 6.095], [0.084, 5.816, 11.931], [6.312, 3.726, 11.038], [3.462, 5.817, 9.164], [6.575, 8.238, 10.812], [8.926, 1.004, 11.471], [8.104, 3.951, 9.066], [0.556, 2.949, 9.057], [3.469, 4.04, 6.814], [2.433, 5.785, 12.904], [7.447, 10.14, 6.842], [9.742, 7.723, 13.573], [5.123, 3.166, 11.979], [2.689, 10.369, 12.259], [2.422, 4.821, 11.66], [1.119, 3.63, 11.653], [3.98, 4.497, 8.32], [5.157, 0.792, 7.673], [2.252, 5.422, 10.151], [10.137, 4.145, 14.046], [3.499, 0.737, 11.181], [7.414, 4.981, 6.778], [8.109, 8.719, 10.598], [9.146, 7.568, 10.964], [8.064, 6.27, 22.211], [2.163, -0.713, 22.569], [7.913, -0.777, 22.345], [9.34, 4.476, 22.534], [0.561, 3.859, 20.464], [6.177, 9.352, 19.36], [6.152, 6.78, 22.917], [4.218, 7.848, 18.324], [9.711, 7.251, 22.901], [1.405, 3.234, 16.537], [2.653, 8.71, 26.454], [1.556, 9.47, 17.927], [2.651, 2.026, 24.929], [4.38, 2.624, 22.021], [6.151, 7.275, 24.934], [10.642, 5.801, 19.686], [4.402, 5.871, 24.448], [6.096, 9.612, 23.085], [9.653, 8.706, 26.459], [7.901, 8.393, 24.642], [2.651, 0.65, 26.401], [2.563, 8.786, 20.3], [10.652, 7.747, 20.174], [4.404, -0.64, 26.026], [6.863, 4.889, 19.647], [0.875, 0.74, 22.263], [2.652, 5.9, 26.404], [0.902, 8.393, 24.638], [0.904, 5.872, 24.447], [1.172, 5.991, 21.59], [0.901, 3.143, 24.636], [6.152, 2.026, 24.929], [7.903, -0.641, 26.027], [2.649, 3.458, 26.455], [7.9, 5.873, 24.448], [2.945, 7.437, 22.805], [4.4, 0.622, 24.445], [7.902, 4.61, 26.027], [0.904, 0.621, 24.443], [9.652, 2.026, 24.928], [9.815, 5.154, 17.725], [6.153, 3.454, 26.458], [4.421, 0.604, 21.407], [4.401, 4.61, 26.03], [7.903, 0.622, 24.444], [4.232, 9.451, 22.574], [0.902, 4.609, 26.026], [9.652, 5.896, 26.402], [0.862, 8.013, 21.95], [4.402, 3.144, 24.641], [2.362, 2.209, 22.722], [9.652, 7.276, 24.933], [7.431, 0.798, 21.154], [4.405, 8.396, 24.637], [9.652, 0.646, 26.397], [9.776, 1.994, 22.749], [2.653, 7.276, 24.932], [5.846, 0.905, 19.828], [0.903, -0.64, 26.025], [1.377, 0.718, 20.181], [4.413, 6.188, 22.178], [7.72, 8.104, 21.353], [6.151, 8.704, 26.463], [5.324, 2.8, 20.242], [9.652, 3.456, 26.456], [3.913, 0.295, 18.786], [8.004, 2.887, 22.023], [8.587, 5.782, 20.196], [0.844, 4.203, 22.313], [6.153, 0.644, 26.396], [7.902, 3.144, 24.639], [6.149, 5.895, 26.404], [6.173, 2.364, 22.881], [3.041, 7.16, 15.621], [5.584, 3.281, 13.538], [4.545, 2.984, 16.422], [5.081, 0.902, 14.852], [10.566, 1.347, 14.704], [3.477, 8.029, 13.092], [2.369, -0.41, 19.234], [7.022, 3.996, 17.83], [3.534, 4.426, 22.06], [1.6, 6.115, 18.224], [8.614, 0.536, 14.576], [5.18, 5.944, 20.225], [6.871, 4.572, 21.698], [9.497, 9.642, 15.376], [0.758, 5.654, 16.614], [6.692, 6.77, 18.54], [5.431, 6.798, 14.246], [7.051, 1.286, 18.266], [1.031, 1.607, 16.177], [7.941, 1.568, 15.708], [4.75, 8.111, 21.087], [8.297, 2.661, 18.08], [4.466, 2.464, 14.83], [2.886, 2.346, 14.222], [3.791, 6.457, 14.274], [10.038, -0.74, 22.19], [0.109, 7.457, 16.122], [1.097, 8.301, 11.795], [10.542, 1.072, 17.449], [5.506, 7.745, 19.368], [8.204, 3.114, 19.966], [2.446, 0.699, 16.235]]}, "run_times": ["melt and quench of 2 cells with the learned potential PET-MAD, 64 runs (177 atoms): 2,347 to 5,969 s each on 4 vCPUs (AMD EPYC, Intel Xeon).", "r²SCAN relaxation, 125 runs (177 atoms): 145 to 1,381 s each on 16 vCPUs (AMD EPYC, Intel Xeon).", "HSE06 single point, 3 runs (177 atoms): 746 to 1,164 s each on 16 vCPUs (AMD EPYC)."]}